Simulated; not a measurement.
{"formula": "LaPt2Al9", "space_group": "I4_1/amd", "property": "optical response and colour of a metal", "method": {"name": "r²SCAN", "program": "dft", "known_error": "In our tests on 21 metals, its reflectance near 633 nm missed the measured one by 4 percentage points in the median, but by 19 to 28 in copper, TiN and AuAl₂, and in an earlier test by 38 in VN."}, "notes": ["The spectrum is that of independent particles, without local fields or spin–orbit coupling. The free electrons' damping isn't calculated, but taken as 0.1 eV. The transitions between bands are smeared by 0.1 eV, and their lifetimes, which would smooth peaks and dips, are left out.", "A reflectance is a flat surface's at normal incidence, and the colour is that of its mirror reflection in daylight. They and ε are means over polarisations. The film is free-standing and has that mean ε, and the sunlight is AM1.5G. The sphere is far smaller than the wavelength, and a value for a range is a mean over photon energy.", "r²SCAN misplaces the f levels of La, so the transitions from or to them are unreliable.", "The lowest plasmon is taken as the first energy at which ε₁ rises through zero with an ε₂ under 2, or under 5 if that zero is sharp. The strongest peak of energy loss can lie far higher. Over 8 eV ε₁ often grazes zero, so the plasmon can be many eV wide, and another zero could have counted. Its energy hasn't been tested against measurement."], "structure": {"origin_choice": 2, "cell": {"a": 10.66, "c": 7.212}, "sites": [["La", "4a", 0, 0.75, 0.125], ["Pt", "8d", 0, 0, 0.5], ["Al", "4b", 0, 0.25, 0.375], ["Al", "32i", 0.1224, 0.0478, 0.1827]], "relaxed_in": "r²SCAN", "starting_structure": "a guess, made by putting other elements into a known structure and scaling its cell"}, "values": {"unscreened_plasma_energy_of_free_electrons_eV": 3.42, "least_unscreened_plasma_energy_over_polarisations_eV": 2.52, "polarisation_of_plasmon_and_onset": "along c", "lowest_plasmon_eV": 15.84, "interband_onset_eV": null, "reflectance_percent": {"450 nm": 61, "550 nm": 63, "633 nm": 64, "650 nm": 65}, "permittivity_at_633_nm": {"ε1": -6.8, "ε2": 27}, "interband_ε2": {"0.5 eV": 96, "0.75 eV": 77, "1 eV": 63, "1.25 eV": 48, "1.5 eV": 37, "2 eV": 27, "3 eV": 19, "5 eV": 7.1}, "plasmonic_quality_−ε1/ε2_at_633_nm": 0.25, "colour_CIELAB": {"L*": 84, "a*": 0, "b*": 1, "C*": 2}, "sunlight_absorbed_by_an_opaque_piece_percent": 33, "daylight_through_a_10_nm_film_percent": 16, "width_of_hyperbolic_range_eV": 0.0, "absorption_of_a_small_sphere_in_water_um2_per_um3": {"400 to 700 nm": 11, "700 to 1350 nm": 3.2}, "mean_interband_ε2_from_800_to_2500_nm": 62}, "ground_state": {"method": "r²SCAN", "program": "dft", "energy_above_hull_meV_per_atom": 75, "magnetic_order": "none"}, "notes_on_the_results": {"notes": ["The free electrons' plasma energy is 3.42 eV (2.5 across c and 4.7 along c). The plasmon is given for light polarised along c, where the crystal conducts best. With the transitions between bands, the lowest plasmon lies at 15.84 eV, where that polarisation's ε₁ rises through zero and ε₂, with the free electrons' part, is 0.49.", "For light polarised along c, the ε₂ of the transitions between bands is already over 1 at 0.3 eV, the lowest energy that is looked at, so no onset is given. A clear window, in which it stays under 1 just above the plasmon, is looked for only where the plasmon lies under 5 eV.", "At 633 nm, depending on the polarisation, it reflects 61% across c and 69% along c, a contrast of 8 points.", "The absorption of a small sphere of it in water has no strong, clear peak between 0.5 and 5 eV, but rises to 74 μm² per μm³ by 5 eV. The sphere's plasmon needs ε₁ near −3.5 and a small ε₂.", "From 0.3 eV, the lowest energy that is looked at, to 1.26 eV, ε₁ is negative for one polarisation and positive for another, and that is the widest of several such stretches. But to count as hyperbolic it has to be larger in size than ε₂ in both, and no such range is 0.05 eV wide. Within that stretch it comes nearest at 0.57 eV, where ε is 21 + 84i across c and −46 + 117i along c."]}, "run_times": {"this_property": ["r²SCAN single point with independent-particle optics (24 atoms, 160 k-points, 80-point k-mesh for the optics, 241 bands, k·p interpolation between the k-points): 85 s on 16 vCPUs (Intel Xeon)."]}}